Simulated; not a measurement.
{"formula": "C2H4N4O3S", "space_group": "P2_1/c", "property": "effective masses", "method": {"name": "r²SCAN+rVV10 without spin–orbit coupling or phonons, as the bare bands' conductivity masses, averaged over each edge's carriers at 300 K", "program": "The DFT code and BoltzTraP2 26.3.1"}, "notes": ["A carrier's mass is the harmonic mean over directions.", "The distance to the next band is the least at one k-point, among the states within 0.1 eV of the edge.", "Coordinates of k are in the reciprocal axes of the conventional cell.", "The remaining notes are on the crystal's structure and ground state.", "In a crystal of molecules, the gap in r²SCAN+rVV10 was typically 35 to 45% narrower than by G₀W₀ in our tests."], "caution": "Some of these results are doubtful; see the notes after them.", "structure": {"cell": {"a": 6.519, "b": 8.329, "c": 10.781, "beta": 101.46}, "sites": [["C", "4e", 0.0468, 0.204, 0.2842], ["C", "4e", 0.2556, 0.1559, 0.491], ["H", "4e", 0.0508, 0.6955, 0.3093], ["H", "4e", 0.2804, 0.0932, 0.0145], ["H", "4e", 0.3746, -0.0127, 0.6233], ["H", "4e", 0.4378, 0.1853, 0.6678], ["O", "4e", 0.2469, 0.7148, 0.5018], ["O", "4e", 0.3887, 0.5318, 0.6356], ["O", "4e", 0.4194, 0.7168, 0.1875], ["N", "4e", 0.1061, 0.1619, 0.8396], ["N", "4e", 0.2239, 0.19, 0.9564], ["N", "4e", 0.3501, 0.6761, 0.6071], ["N", "4e", 0.3665, 0.1066, 0.5994], ["S", "4e", 0.1296, 0.0331, 0.3703]], "relaxed_in": "r²SCAN+rVV10", "starting_structure": "a measured one from the Crystallography Open Database"}, "values": {"electron_mass_mₑ": 1.6, "electron_masses_by_direction_mₑ": {"at 18° from the normal to the ab plane": 1.3, "along b": 1.5, "at 18° from a": 2.4}, "electron_density_of_states_mass_mₑ": 1.6, "effective_density_of_conduction_states_at_300_K_per_cm3": 5e+19, "conduction_bottom_at": "zone-boundary point k = (0.5, 0, 0)", "distance_to_the_next_conduction_band_eV": 0.27, "hole_mass_mₑ": 3.3, "hole_masses_by_direction_mₑ": {"at 8° from the normal to the ab plane": 1.7, "along b": 5.1, "at 8° from a": 7.2}, "hole_density_of_states_mass_mₑ": 3.4, "effective_density_of_valence_states_at_300_K_per_cm3": 1.6e+20, "valence_top_at": "zone-boundary point k = (0.5, 0, 0)", "distance_to_the_next_valence_band_eV": 0.05}, "ground_state": {"method": "r²SCAN+rVV10", "program": "dft", "energy_above_hull_meV_per_atom": 451, "magnetic_order": "none"}, "notes_on_the_results": {"on_the_method": {"known_error": "We have no test on crystals of molecules or on bands as narrow as its holes', whose masses depend strongly on the functional, and whose real carriers often hop as small polarons."}}, "run_times": {"this_property": ["r²SCAN+rVV10 single point with band energies, 6 runs (56 atoms, 24 k-points): from 7 s (bands at 5 k-points) to 72 s (bands at 320 k-points) on 16 vCPUs, summing to 4.2 min.", "BoltzTraP2, band interpolation and Boltzmann transport (56 atoms, 12 bands, 458 irreducible k-points): 13 s on 4 vCPUs (Intel Xeon).", "Together these used 68 vCPU-minutes."]}}